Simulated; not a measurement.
{"formula": "Ta3Se2", "space_group": "Aem2", "property": "barrier to an ion's migration", "of": {"ion": "Se", "charge": -2, "mechanism": "interstitial", "path": "the easiest"}, "method": {"name": "HSE06 in a supercell, on paths from nudged elastic bands in the learned potential PET-MAD", "program": "The DFT code, with UPET 0.3.1 and ASE 3.30 for the paths", "known_error": "In our tests on 21 barriers of charged defects in insulators, nearly all of them vacancies, HSE06 missed the measured one by 0.16 eV on average and was too low in 17, where r²SCAN missed by 0.13 eV."}, "notes": ["The values leave out spin–orbit coupling.", "The remaining notes are on the crystal's structure and ground state.", "The ground state's band edges weren't searched for again with spin–orbit coupling, so its gap with that may be too wide. The ground state's two gaps alone don't show whether spin–orbit coupling has inverted the bands."], "caution": "The crystal's structure or ground state is in some doubt; see the notes after the results.", "structure": {"cell": {"a": 7.687, "b": 18.006, "c": 5.716}, "sites": [["Ta", "4c", 0.004, 0.25, 0], ["Ta", "4c", 0.337, 0.25, 0.264], ["Ta", "8d", 0.1008, 0.1157, 0.2526], ["Ta", "8d", 0.2738, 0.172, 0.7477], ["Se", "8d", 0.1741, 0.0423, 0.876], ["Se", "8d", 0.4182, 0.1159, 0.3782]], "relaxed_in": "r²SCAN+rVV10", "starting_structure": "a guess, made by putting other elements into another crystal's structure, and relaxing or resizing it with learned potentials"}, "values": {"barrier_eV": null}, "ground_state": {"method": "r²SCAN+rVV10", "program": "dft", "energy_above_hull_meV_per_atom": 0, "magnetic_order": "none"}, "notes_on_the_results": {"notes": ["No barrier is given, since with the charge of Se as a simple ion, the saddle's supercell has no gap left in HSE06, so either that isn't its charge, a level is partly filled, or the supercell is too small.", "The search ran in the learned potential PET-MAD, in a supercell of 80 atoms that repeats every 9.6 Å, with the crystal's lattice held. The interstitial is made by adding Se²⁻, against a uniform background charge. The crystal's gap is too narrow to tell whether the interstitial keeps that charge, or passes some of it to the bands. The lattice is r²SCAN+rVV10's, and HSE06's own could give another barrier. Nothing is added to HSE06 for the dispersion forces that the ground state's method has.", "r²SCAN+rVV10 by the DFT code ran first, and put the saddle that seems to limit the path at 1.82 eV, with no correction for the cell's size. That isn't HSE06's value.", "As the potential relaxes it in this supercell, without DFT, the interstitial is at (0.63, 0.25, 0.48), with 5 Ta at 2.40 to 2.74 Å and 4 Se at 3.04 to 3.47 Å.", "Energies are counted from the interstitial's lowest form, and the potential's values, in the same supercell, are in brackets. Those values, all of the potential's other figures below and the lengths of the hops come from structures that the potential relaxed and DFT didn't. The hop calculated in HSE06 is one of 3.45 Å along ⟨102⟩, with its saddle at 1.78 eV (2.44).", "The potential's own energies, on structures that it relaxed and DFT didn't, give 2.44 eV in this supercell. Taken as they stand, DFT's give a path along c at 1.78 eV. That figure fails a check, so it may be far off, and doesn't count as a value.", "In the supercell the potential has 2.44 eV for the saddle that limits its own easiest path, and on the same structures, with no atom moved, a second potential, PET-OMat, has 2.69 eV.", "The remaining notes are on the crystal's structure and ground state.", "The crystal's relaxation moved far from the starting structure.", "The crystal's strongest bonds, judged by their lengths, formed layers before its relaxation, and now form a three-dimensional network.", "In r²SCAN+rVV10, a gap as narrow as this crystal's is often half the real one, or less."]}, "run_times": {"this_property": ["HSE06 single point (20 atoms, 10 k-points): 27 s on 16 vCPUs (AMD EPYC).", "HSE06 single point, 5 runs (81 atoms, 4 k-points, charged cell): from 91 s to 3.9 min (spin-polarised) on 32 vCPUs (AMD EPYC), summing to 11 min.", "r²SCAN+rVV10 single point (20 atoms, 10 k-points): 15 s on 4 vCPUs (AMD EPYC).", "r²SCAN+rVV10 single point, 7 runs (81 atoms, 4 k-points, charged cell): 20 to 28 s each on 16 vCPUs (AMD EPYC), summing to 2.8 min.", "The learned potential PET-MAD, relaxations and nudged elastic bands for an interstitial's hops, then single points of the smaller cell in PET-OMat (81 atoms, at least 3 paths, minima and saddles relaxed again with 321 atoms): 2.9 h on 16 vCPUs (AMD EPYC).", "The learned potential PET-MAD, finite-difference Hessian to precondition DFT's steps, 2 runs (81 atoms): 2.0 min each on 4 vCPUs (AMD EPYC).", "Together these used 53 vCPU-hours."]}}